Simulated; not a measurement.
{"film": "amorphous Al₃O₃N", "guest": "K", "method": "Plane-wave PAW DFT in our DFT code, at Γ, in fixed periodic cells with one added atom of the guest. Many starts were proposed by a learned potential, and r²SCAN found every structure here, with a cutoff of 330 eV, coarse grids and a held total spin. Energies are single points at those structures, with a free spin and the program's search for lower electronic states, in r²SCAN, r²SCAN+rVV10 and PBEsol at 570 eV, and in HSE06 and DD-PBE0 at 510 eV. (The cutoffs are smooth, and the program's warnings quote their upper ends, 10% higher.) Another method may prefer another site, spin or path than r²SCAN's. DD-PBE0 is PBE0 with 1/ε∞ of exact exchange, here 0.31. A full shell with a wide gap was tested for a magnetic state only in r²SCAN. There is no spin–orbit coupling, and no thermal or zero-point term. A cell's highest filled and lowest empty Kohn–Sham levels are given where they lie at the guest, shifted for its images, which can put them outside the gap.", "cells": "The film is modelled by 6 periodic cells, with no surface, which were chosen from 12 for a low energy and a wide gap. First the learned potential PET-MAD-S 1.6 quenched them from the melt at a median rate of about 60 K/ps, with springs to keep hot anions from pairing. r²SCAN, in an earlier build of our DFT code, then aged each by keeping whichever of over 100 local disturbances lowered it, and r²SCAN+rVV10 relaxed it to zero stress. This record uses 2 of them.", "check_against_measurements": "We found no measured energy of solution or charge level to check these against. Ten ions' bonds in silica, two silicate glasses and As₂Se₃ were a mean of 3.7% from those in X-ray absorption, and mostly too long, which missed our mark of 3%. The measured ions have compensating charges nearby, which these lack, and six are in a glass of another composition.", "known_errors": "Cells scatter by a median 0.14 eV, and in 10 trials another seed's first search moved the stablest energy by a mean of 0.15 eV (each about 6% of a typical one), and at worst by 0.65 eV. In cells four times as large, 9 energies at charge +1 moved by a mean of 0.02 eV (about 1%), 16 at +2 by 0.10 eV (2%), and 10 at higher charges by 0.25 eV (5%), and at worst by 0.53 eV. About a tenth of charged sites have a potential that is centred away from the guest, and can be further off. VASP's r²SCAN, at the same structures, differed from 21 energies of solution by a mean of 0.04 eV (1.5%). A search twice as hard found a site over 0.1 eV lower for 16 of 81 charges, and ended that much higher for 3. Real films have rarer and deeper sites, and other defects, than a few small cells do, and their density may differ.", "film_alone": {"atoms_in_a_cell": {"Al": 48, "N": 16, "O": 48}, "density_g_per_cm3": 3.19, "r²SCAN_permittivity_at_Γ_as_a_median_of_three_cells": {"static": 8.93, "optical": 3.19}, "gap_at_Γ_eV": {"r²SCAN": 3.8, "r²SCAN+rVV10": 3.74, "PBEsol": 3.14, "HSE06": 4.7, "DD-PBE0": 5.99}}, "definitions": "An energy of solution is that of moving one atom from its own crystal (bcc K, relaxed in each semilocal method on a dense mesh), or from the vacuum, to the lowest site found in a cell. Any electrons go to or from the middle of that method's gap. A real contact sets another Fermi level, and each eV higher adds the charge × 1 eV, so a negative energy needn't mean that the metal dissolves. A charge is the whole cell's, and needn't be the guest's oxidation state. Its images are corrected by Kumagai and Oba's scheme. Charges from 0 to +1 were tried. A learned potential relaxed over 100 starts in a cell, in its voids and its bonds, and at each charge r²SCAN relaxed the lowest few and some others. In cell 1 r²SCAN also started from low sites found there for Tl. The guest replaces no atom, so a slow reaction with the film could end lower. A charge has values only if r²SCAN leaves no loose electron, hole or spin in the film in at least half of the cells, though the film's own bonds may take up or give a pair of electrons. A level under 0 or over the gap lies in a band. Two of the film's atoms count as bonded up to 0.33 Å over their covalent radii's sum, unless both are Si, Ge, B or P and they share two or more N, O or C neighbours. A bond is listed as broken or made only if their distance also changes by over 0.5 Å, and a metal's contacts with metals, Si or Ge aren't listed.", "stablest_charge_at_mid-gap": {"r²SCAN": "+1", "r²SCAN+rVV10": "+1", "PBEsol": "+1", "HSE06": "+1", "DD-PBE0": "+1"}, "its_mean_energy_of_solution_eV": {"from_its_crystal": {"r²SCAN": -0.63, "r²SCAN+rVV10": -0.89, "PBEsol": -0.74}, "from_the_free_atom": {"r²SCAN": -1.48, "r²SCAN+rVV10": -1.81, "PBEsol": -1.67, "HSE06": -1.45, "DD-PBE0": -1.59}}, "references'_moments_μB": {"the_free_atom": 1.0}, "methods_agree_on": {"the_sign_from_its_crystal": true, "the_sign_from_the_free_atom": true}, "by_charge": {"+1": {"mean_from_its_crystal_eV": {"r²SCAN": -0.63, "r²SCAN+rVV10": -0.89, "PBEsol": -0.74}, "mean_from_the_free_atom_eV": {"r²SCAN": -1.48, "r²SCAN+rVV10": -1.81, "PBEsol": -1.67, "HSE06": -1.45, "DD-PBE0": -1.59}, "r²SCAN_lowest_sites": {"cell 1": {"from_its_crystal_eV": -0.6, "charge_correction_in_that_eV": 0.08, "film's_bonds_changed": {"broken": {"Al–N": 5, "Al–O": 6}, "made": {"Al–N": 4, "Al–O": 5}}, "neighbours_Å": "O 2.54, N 2.76, O 2.78, N 2.80, O 3.00, N 3.04", "guest's_Bader_charge_e": 0.82, "cell's_moment_μB": 0, "highest_filled_level": {"over_the_film's_valence_edge_eV": -0.31, "share_on_the_guest": 0.02}, "atoms_within_3.6_Å_of_the_guest_xyz": "O -0.48 -0.42 2.46; N 2.40 1.14 -0.77; O 1.17 -2.32 1.00; N -2.57 0.51 -0.98; O -0.12 2.04 -2.21; Al 1.16 -0.04 2.78; Al 1.55 1.22 -2.30; N -1.48 -2.58 -0.62; Al -2.39 -1.32 -1.62; Al 0.17 -3.20 -0.09; Al -2.76 1.66 0.52; O 2.74 -0.13 1.83; Al 3.35 -0.01 0.16; O 1.47 -0.48 -2.98; Al -1.93 1.68 -2.28; O 3.02 -1.66 -0.67; O 1.05 1.73 2.88; Al -1.87 0.42 3.03; N -1.60 3.11 0.82"}, "cell 2": {"from_its_crystal_eV": -0.66, "charge_correction_in_that_eV": 0.27, "film's_bonds_changed": {"broken": {"Al–N": 1, "Al–O": 1}, "made": {"Al–O": 4, "Al–N": 1}}, "neighbours_Å": "O 2.56, O 2.63, O 2.71, N 2.73, O 2.75, O 2.88, Al 2.94, Al 2.94, O 2.95, O 2.96, O 2.99, O 3.28", "guest's_Bader_charge_e": 0.81, "cell's_moment_μB": 0, "atoms_within_3.6_Å_of_the_guest_xyz": "O -0.06 0.40 -2.53; O -1.58 -1.67 1.29; O 1.14 -1.88 1.59; N 0.45 2.60 0.74; O 2.70 -0.50 -0.08; O -1.84 1.97 -1.02; Al 0.03 -2.87 0.63; Al 0.05 1.77 2.34; O -2.65 -0.46 -1.21; Al -1.74 0.70 -2.28; O -1.58 1.09 2.25; O 1.40 0.56 2.58; Al 2.59 -0.55 1.80; Al -2.44 -2.07 -0.27; Al -0.38 3.07 -0.97; O 1.57 -1.79 -2.25; N -0.96 -3.01 -0.94; Al -2.18 -0.56 2.57; Al 1.45 -0.22 -3.11; Al 2.08 2.88 -0.02"}}}}, "charges_with_no_value": {"0": "In r²SCAN an electron lies in the film, away from the guest, in most or all of the cells."}, "run_times": ["the guest's starting places, by geometry alone, 2 runs: 13 s each on 4 vCPUs (Intel Xeon).", "relaxations with a learned potential, and not DFT, 8 runs (113 atoms): 8 to 23 s each on one shared H100.", "relaxations at each charge, in r²SCAN at the searches' cutoff, in our DFT code, 2 runs (113 atoms): 254 to 459 s each on 8 vCPUs (AMD EPYC, AMD EPYC 9755).", "relaxations at each charge, in r²SCAN at the searches' cutoff, in our DFT code, 3 runs (113 atoms): 2 to 28 s each on 4 vCPUs (AMD EPYC 9755, Intel Xeon).", "relaxations of the film with the guest taken out, in r²SCAN at the searches' cutoff, in our DFT code, 3 runs (112 atoms): 41 to 152 s each on 4 vCPUs (AMD EPYC 9755, Intel Xeon).", "single points in r²SCAN, with the search for lower states, in our DFT code, 3 runs (112 atoms): 67 to 103 s each on 8 vCPUs (AMD EPYC 9755, Intel Xeon).", "single points in r²SCAN, then r²SCAN+rVV10, then PBEsol, with the search for lower states, in our DFT code, 4 runs (112 to 113 atoms): 37 to 66 s each on 8 vCPUs (AMD EPYC, AMD EPYC 9755).", "single points in HSE06, then DD-PBE0, with the search for lower states, in our DFT code, 2 runs (112 atoms): 12 to 13 s each on one H200.", "single points in HSE06, then DD-PBE0, with the search for lower states, in our DFT code (113 atoms): 19 s on one H100.", "single points in HSE06, then DD-PBE0, with the search for lower states, in our DFT code (113 atoms): 112 s on 16 vCPUs (Intel Xeon).", "the free atom in r²SCAN, in our DFT code (1 atoms): 40 s on 8 vCPUs (AMD EPYC).", "the free atom in r²SCAN+rVV10, in our DFT code (1 atoms): 37 s on 8 vCPUs (AMD EPYC).", "the free atom in PBEsol, in our DFT code (1 atoms): 19 s on 8 vCPUs (AMD EPYC).", "the free atom in HSE06, in our DFT code (1 atoms): 25 s on 8 vCPUs (AMD EPYC).", "the free atom in DD-PBE0, in our DFT code (1 atoms): 37 s on 8 vCPUs (AMD EPYC).", "the guest's own crystal, relaxed in r²SCAN, in our DFT code (1 atoms): 12 s on 8 vCPUs (AMD EPYC).", "the guest's own crystal, relaxed in r²SCAN+rVV10, in our DFT code (1 atoms): 15 s on 8 vCPUs (AMD EPYC).", "the guest's own crystal, relaxed in PBEsol, in our DFT code (1 atoms): 11 s on 8 vCPUs (AMD EPYC)."]}